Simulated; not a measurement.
{"formula": "Ni6SiB2", "space_group": "Immm", "property": "optical response and colour of a metal", "method": {"name": "r²SCAN", "program": "dft", "known_error": "In our tests on 21 metals, its reflectance near 633 nm missed the measured one by 4 percentage points in the median, but by 19 to 28 in copper, TiN and AuAl₂, and in an earlier test by 38 in VN."}, "notes": ["The spectrum is that of independent particles, without local fields or spin–orbit coupling. The free electrons' damping isn't calculated, but taken as 0.1 eV. The transitions between bands are smeared by 0.1 eV, and their lifetimes, which would smooth peaks and dips, are left out.", "A reflectance is a flat surface's at normal incidence, and the colour is that of its mirror reflection in daylight. They and ε are means over polarisations. The film is free-standing and has that mean ε, and the sunlight is AM1.5G. The sphere is far smaller than the wavelength, and a value for a range is a mean over photon energy.", "The lowest plasmon is taken as the first energy at which ε₁ rises through zero with an ε₂ under 2, or under 5 if that zero is sharp. The strongest peak of energy loss can lie far higher. Over 8 eV ε₁ often grazes zero, so the plasmon can be many eV wide, and another zero could have counted. Its energy hasn't been tested against measurement."], "structure": {"cell": {"a": 6.625, "b": 6.731, "c": 7.551}, "sites": [["Ni", "8l", 0, 0.1956, 0.2418], ["Ni", "8m", 0.3112, 0, 0.3289], ["Ni", "8n", 0.2941, 0.1888, 0], ["Si", "2a", 0, 0, 0], ["Si", "2c", 0.5, 0.5, 0], ["B", "4g", 0, 0.3434, 0], ["B", "4j", 0.5, 0, 0.1209]], "relaxed_in": "r²SCAN", "starting_structure": "a calculated one from the Alexandria database"}, "values": {"unscreened_plasma_energy_of_free_electrons_eV": 3.02, "least_unscreened_plasma_energy_over_polarisations_eV": 2.82, "polarisation_of_plasmon_and_onset": "along b", "lowest_plasmon_eV": 21.75, "interband_onset_eV": null, "reflectance_percent": {"450 nm": 52, "550 nm": 57, "633 nm": 59, "650 nm": 59}, "permittivity_at_633_nm": {"ε1": -5.1, "ε2": 19}, "interband_ε2": {"0.5 eV": 102, "0.75 eV": 72, "1 eV": 43, "1.25 eV": 29, "1.5 eV": 24, "2 eV": 19, "3 eV": 9.3, "5 eV": 7.7}, "plasmonic_quality_−ε1/ε2_at_633_nm": 0.27, "colour_CIELAB": {"L*": 80, "a*": 0, "b*": 5, "C*": 5}, "sunlight_absorbed_by_an_opaque_piece_percent": 37, "daylight_through_a_10_nm_film_percent": 26, "width_of_hyperbolic_range_eV": 0.0, "absorption_of_a_small_sphere_in_water_um2_per_um3": {"400 to 700 nm": 20, "700 to 1350 nm": 5.0}, "mean_interband_ε2_from_800_to_2500_nm": 50}, "ground_state": {"method": "r²SCAN", "program": "dft", "energy_above_hull_meV_per_atom": 25, "magnetic_order": "none"}, "notes_on_the_results": {"notes": ["The free electrons' plasma energy is 3.02 eV (3.0 along a, 3.3 along b and 2.8 along c). The plasmon is given for light polarised along b, where the crystal conducts best. That polarisation's ε₁ first rises through zero at 3.10 eV, but with an ε₂ of 7.8 that is too damped to count as a plasmon. The lowest zero that is sharp, or has little loss, is the plasmon at 21.75 eV.", "For light polarised along b, the ε₂ of the transitions between bands is already over 1 at 0.3 eV, the lowest energy that is looked at, so no onset is given. A clear window, in which it stays under 1 just above the plasmon, is looked for only where the plasmon lies under 5 eV.", "At 633 nm, depending on the polarisation, it reflects 57% along a, 57% along b and 62% along c, a contrast of 6 points by the unrounded values.", "The absorption of a small sphere of it in water has no strong, clear peak between 0.5 and 5 eV, but rises to 48 μm² per μm³ by 5 eV. The sphere's plasmon needs ε₁ near −3.5 and a small ε₂.", "From 5.96 eV to 6.98 eV, ε₁ is negative for one polarisation and positive for another, and that is the widest of several such stretches. But to count as hyperbolic it has to be larger in size than ε₂ in both, and no such range is 0.05 eV wide. Within that stretch it comes nearest at 6.60 eV, where ε is −1.3 + 6.0i along a, 1.8 + 8.2i along b and 0.32 + 5.7i along c."]}, "run_times": {"this_property": ["r²SCAN single point with independent-particle optics (18 atoms, 7×7×7 k-mesh, 240 bands, k·p interpolation between the k-points): 6.0 min on 4 vCPUs (AMD EPYC)."]}}